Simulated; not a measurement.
{"formula": "Ba3Pt2O7", "space_group": "Cc", "property": "surface energy and work function", "of": {"face": "(0 1 0)", "termination": "3 O, with Ba3Pt3O2 at 1.24 Å beneath it as cut"}, "method": {"name": "r²SCAN on a slab", "program": "dft", "known_error": "In our r²SCAN tests on four faces of Fe and Ni, work functions were 0.25 to 1.0 eV too low, and Fe's mean surface energy matched measurement; other magnets' are untested."}, "notes": ["The slab was started in the crystal's magnetic order, and no other was tried at the face.", "The surface stress is rough: in our test on one face of a metal, it went from 0.8 to 1.9 N/m with the mesh and the thickness.", "The moments are sizes, for each element's outermost atoms, however deep those lie. Each is within a sphere whose radius is about 0.4 of its atom's shortest bond, so a change in that bond at the face changes the value by that alone.", "The slab is bare and stoichiometric. A learned potential (PET-OMat) chose its cut and starting positions, from which r²SCAN relaxed it, with its middle held. A reconstruction may have been missed, and no other thickness was tried.", "The values leave out spin–orbit coupling.", "The remaining notes are on the crystal's structure and ground state.", "Without a U, r²SCAN can turn an insulating oxide or halide with moments into a metal.", "The magnetic orders were compared without spin–orbit coupling, which is strong on Pt, and can change which is lowest.", "r²SCAN can give a metal moments that are too large, or that the real one lacks, and can choose the wrong order."], "caution": "The crystal's structure or ground state is in some doubt; see the notes after the results.", "values": {"surface_energy_J_per_m2": 0.76, "work_function_eV": 4.18, "tensile_surface_stress_averaged_over_directions_N_per_m": -0.3, "outer_atoms_move_out_from_slab_middle_A": {"O": -0.17}, "moment_within_spheres_of_topmost_atoms_μB": {"Pt": 0.08}, "their_moment_within_spheres_in_the_crystal_μB": {"Pt": 0.11}}, "structure": {"cell": {"a": 10.17, "b": 17.544, "c": 8.728, "beta": 90.67}, "sites": [["Ba", "4a", 0, 0.0033, 0], ["Ba", "4a", 0.0047, 0.3288, 1.0036], ["Ba", "4a", 0.1387, 0.4879, 0.7286], ["Ba", "4a", 0.1542, 0.1512, 0.2355], ["Ba", "4a", 0.162, 0.1674, 0.7481], ["Ba", "4a", 0.494, 0.1696, 0.9919], ["Pt", "4a", 0.2704, 0.333, 0.2457], ["Pt", "4a", 0.3359, 0.0137, 0.8549], ["Pt", "4a", 0.3331, 0.3326, 0.5843], ["Pt", "4a", 0.3371, 0.3365, 0.9067], ["O", "4a", 0.001, 0.1682, 0.9744], ["O", "4a", 0.0075, 0.4813, 0.4702], ["O", "4a", 0.0089, 0.1567, 0.5145], ["O", "4a", 0.1541, 0.0064, 0.7557], ["O", "4a", 0.1751, 0.3299, 0.7462], ["O", "4a", 0.2623, 0.0903, 0.9848], ["O", "4a", 0.2635, 0.4039, 0.4236], ["O", "4a", 0.2623, 0.4068, 0.0659], ["O", "4a", 0.2664, 0.2586, 0.4255], ["O", "4a", 0.2737, 0.2625, 0.0656], ["O", "4a", 0.3849, 0.0876, 0.3037], ["O", "4a", 0.3948, 0.4109, 0.7429], ["O", "4a", 0.3984, 0.0937, 0.7262], ["O", "4a", 0.4073, 0.2626, 0.7486]], "relaxed_in": "r²SCAN", "starting_structure": "a calculated one from the Materials Project", "slab": {"atoms": 96, "thickness_A": 17.5, "surface_cell": {"a": 8.73, "b": 10.17, "gamma": 89.3}}}, "ground_state": {"method": "r²SCAN", "program": "dft", "energy_above_hull_meV_per_atom": 85, "magnetic_order": "ferromagnetic", "kind_of_order_is_decided_in_this_method": false}, "notes_on_the_results": {"notes": ["The cut breaks 22.5 Ba–O (2.74 to 3.06 Å) bonds per nm², besides 4.5 Ba–O (3.42 Å) contacts, for the two new faces together.", "Another cut of this face gives 0.73 J/m².", "The remaining notes are on the crystal's structure and ground state.", "The magnetic order is undecided, since the lowest states are too close to rank with confidence.", "The ground state's Fermi level lies about 0.5 eV below a gap of about 0.5 eV, with 4 holes between them for every 48 atoms."]}, "run_times": {"this_property": ["The learned potential PET-OMat, first guess at the structure, which DFT may not use (48 atoms): 12 s on 4 vCPUs (Intel Xeon).", "The learned potential PET-OMat, screening and relaxations of candidate slabs, 4 runs: from 1.9 min (at most 96 atoms, 1 face) to 6.4 min (at most 155 atoms, 6 faces) on 16 vCPUs, summing to 15 min.", "r²SCAN relaxation in a fixed cell, 2 runs (144 atoms, 15 k-points, spin-polarised, cell with vacuum, 8 steps): 19 to 22 min each on 32 vCPUs (Intel Xeon).", "r²SCAN relaxation in a fixed cell, 4 runs (96 atoms, 20 k-points, spin-polarised, cell with vacuum): from 12 min (9 steps) to 34 min (10 steps) on 16 vCPUs (Intel Xeon), summing to 91 min.", "r²SCAN single point, 4 runs (spin-polarised): from 7.2 min (48 atoms, 336 k-points) to 16 min (144 atoms, 28 k-points, cell with vacuum) on 32 vCPUs (Intel Xeon), summing to 50 min.", "r²SCAN single point, 4 runs (96 atoms, 42 k-points, spin-polarised, cell with vacuum): 15 to 24 min each on 16 vCPUs (Intel Xeon), summing to 76 min.", "r²SCAN single point (48 atoms, 364 k-points, spin-polarised): 24 s on one H100 GPU.", "Together these used 97 vCPU-hours and 24 s of an H100.", "These runs were for 6 cuts of its faces together."]}}